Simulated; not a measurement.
{"formula": "Ru2CrGe", "space_group": "Fm-3m", "property": "surface energy and band edges", "of": {"face": "(1 1 1)", "terminations": ["Ge, with Ru at 0.86 Å beneath it as cut", "Ru, with Cr at 0.86 Å beneath it as cut"]}, "method": {"name": "r²SCAN on a slab, with HSE06 for the band edges that are marked so", "program": "dft", "known_error": "Magnets with a gap are untested, and on ten faces of other crystals ionisation energies were on average 0.8 eV too low in r²SCAN and 0.4 eV off in HSE06, and up to 1.7 and 1.1 too low."}, "notes": ["The slab was started in the crystal's magnetic order, and no other was tried at the face.", "The band edges given are the crystal's own.", "The surface stress is rough: in our test on one face of a metal, it went from 0.8 to 1.9 N/m with the mesh and the thickness.", "The moments are sizes, for each element's outermost atoms, however deep those lie. Each is within a sphere whose radius is about 0.4 of its atom's shortest bond, so a change in that bond at the face changes the value by that alone.", "The cut breaks 26.0 Ru–Ge (2.58 Å), 19.5 Cr–Ge (2.98 Å) and 13.0 Ru–Cr (2.58 Å) bonds per nm², besides 19.5 Ru–Ru (2.98 Å) contacts, for the two new faces together.", "The slab's two sides differ, so its energy and stress are their means, and any pair of numbers is in the order of the terminations.", "The slab's atoms weren't shaken in DFT, so any distortion that orders the orbitals at the face may have been missed. In our tests with a U on six faces whose ions have a choice of orbitals, shaking lowered two surface energies, by 12 and 23%.", "The slab is bare and stoichiometric. A learned potential (PET-OMat) chose its cut and starting positions, from which r²SCAN relaxed it, with its middle held. A reconstruction may have been missed.", "The remaining notes are on the crystal's structure and ground state.", "r²SCAN can choose the wrong magnetic order, or give one to a crystal that really has none."], "caution": "Some of these results are doubtful; see the notes after them.", "values": {"mean_surface_energy_J_per_m2": 2.93, "ionisation_energy_eV": [4.56, 4.0], "electron_affinity_eV": [4.43, 3.87], "ionisation_energy_hse06_eV": [4.55, 3.91], "electron_affinity_hse06_eV": [4.2, 3.56], "work_function_eV": [5.02, 4.46], "mean_tensile_surface_stress_averaged_over_directions_N_per_m": 1.8, "outer_atoms_move_out_from_slab_middle_A": [{"Ge": -0.18}, {"Ru": -0.17}], "moment_within_spheres_of_topmost_atoms_μB": [{"Cr": 2.24}, {"Cr": 2.46}], "their_moment_within_spheres_in_the_crystal_μB": [{"Cr": 2.33}, {"Cr": 2.33}]}, "structure": {"cell": {"a": 5.964}, "sites": [["Ru", "8c", 0.25, 0.25, 0.25], ["Cr", "4a", 0, 0, 0], ["Ge", "4b", 0.5, 0.5, 0.5]], "relaxed_in": "r²SCAN", "starting_structure": "a calculated one from the Materials Project", "slab": {"atoms": 80, "thickness_A": 17.2, "surface_cell": {"a": 7.31, "b": 8.43, "gamma": 90.0}}}, "ground_state": {"method": "r²SCAN", "program": "dft", "energy_above_hull_meV_per_atom": 0, "magnetic_order": "antiferromagnetic"}, "notes_on_the_results": {"notes": ["The slab has no gap. That may be because its faces have states of their own or charge passes between them, but also because its d or f electrons have filled other orbitals than in the crystal, so all its values are doubtful.", "In the slab's middle the Fermi level lies 0.5 eV under the crystal's gap. In a thick crystal, charge would pass between the face and the inside and bend the bands, so the ionisation energy and the affinity may be too low by about as much.", "HSE06 was run on a mesh that is coarse for a slab with no gap, so its band edges are less sure.", "Another cut of this face gives 2.86 J/m², as the mean of its two sides.", "Another cut of this face gives 2.93 J/m².", "The remaining notes are on the crystal's structure and ground state.", "Calculated moments can open a gap as narrow as this crystal's in one that is really a metal, as r²SCAN's do in TaSe₂, though a real gap may also be wider."]}, "run_times": {"this_property": ["The learned potential PET-OMat, first guess at the structure, which DFT may not use (16 atoms): 9 s on 4 vCPUs (AMD EPYC).", "The learned potential PET-OMat, screening and relaxations of candidate slabs, 4 runs: from 24 s (at most 96 atoms, 1 face) to 2.3 min (at most 96 atoms, 6 faces) on 16 vCPUs, summing to 4.4 min.", "r²SCAN relaxation in a fixed cell, 14 runs (spin-polarised, cell with vacuum): from 84 s (48 atoms, 12 k-points, 6 steps) to 16 min (80 atoms, 25 k-points, 8 steps) on 16 vCPUs, summing to 55 min.", "r²SCAN relaxation in a fixed cell (48 atoms, 25 k-points, spin-polarised, cell with vacuum, 2 steps): 5 s on one H100 GPU.", "r²SCAN single point, 23 runs (spin-polarised): from 19 s (48 atoms, 9 k-points, cell with vacuum) to 18 min (80 atoms, 56 k-points, cell with vacuum) on 16 vCPUs, summing to 1.9 h.", "r²SCAN single point, 3 runs (16 atoms, spin-polarised): from 56 s (150 k-points) to 4.3 min (1,024 k-points) on 4 vCPUs, summing to 6.8 min.", "HSE06 single point with band energies (16 atoms, 32 k-points, bands at 3 k-points, spin-polarised): 58 s on 16 vCPUs (AMD EPYC).", "HSE06 single point (16 atoms, 32 k-points, spin-polarised): 94 s on 16 vCPUs (AMD EPYC).", "HSE06 single point with band energies, 2 runs (16 atoms, 32 k-points, bands at 4 k-points, spin-polarised): 62 to 65 s each on 16 vCPUs (AMD EPYC).", "r²SCAN single point with band energies, 2 runs (16 atoms, bands at 1 k-point, spin-polarised): 14 s (32 k-points) and 24 s (5×5×5 k-mesh) on 4 vCPUs (AMD EPYC).", "HSE06 single point, unfinished (48 atoms, 9 k-points, spin-polarised, cell with vacuum): 5.0 h on 16 vCPUs (AMD EPYC).", "HSE06 single point, 4 runs (spin-polarised, cell with vacuum): from 5.5 min (32 atoms, 16 k-points) to 17 min (48 atoms, 9 k-points) on 16 vCPUs, summing to 49 min.", "Together these used 141 vCPU-hours and 5 s of an H100.", "These runs were for 5 cuts of its faces together."]}}